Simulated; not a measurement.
{"formula": "Cs3RbK2F6", "space_group": "C2/m", "property": "spin–orbit splittings at the band edges", "method": {"name": "r²SCAN with spin–orbit coupling", "program": "dft", "known_error": "In our tests on 11 semiconductors with no atom heavier than tellurium, r²SCAN's split-off energies were typically 5% under the measured ones (in Carrier and Wei, arXiv:cond-mat/0403409), while its gaps are usually too narrow, and its spin splittings have had only one test against measurement (Sakano et al., arXiv:1205.3005)."}, "notes": ["The bands, and so the gap, were made self-consistent with spin–orbit coupling, with no atom moved.", "The crystal has an inversion, which with time reversal keeps every level twofold, so no band's spins are split.", "Coordinates of k are in the reciprocal axes of the conventional cell.", "The remaining notes are on the crystal's structure and ground state.", "The gap of a halide in r²SCAN is typically 25 to 35% too narrow, by our tests."], "values": {"r²SCAN_gap_without_the_coupling_eV": 6.41, "r²SCAN_gap_with_the_coupling_eV": 6.4, "valence_top_at": "zone-boundary point k = (0, 1, 0)", "conduction_bottom_at": "Γ", "valence_spin_splitting_meV": 0, "valence_spin_splitting_coefficient_α_eV_Å": 0, "conduction_spin_splitting_meV": 0, "conduction_spin_splitting_coefficient_α_eV_Å": 0}, "structure": {"cell": {"a": 6.99, "b": 12.104, "c": 7.032, "beta": 109.35}, "sites": [["Cs", "2a", 0, 0, 0], ["Cs", "4g", 0, 0.3346, 0], ["Rb", "2d", 0, 0.5, 0.5], ["K", "4h", 0, 0.1668, 0.5], ["F", "4i", 0.2306, 0, 0.7222], ["F", "8j", 0.2464, 0.3282, 0.7243]], "relaxed_in": "r²SCAN", "starting_structure": "a calculated one from the Alexandria database"}, "ground_state": {"method": "r²SCAN", "program": "dft", "energy_above_hull_meV_per_atom": 18, "magnetic_order": "none"}, "notes_on_the_results": {"notes": ["Without the coupling, neither edge is a threefold level that lies clear of the other bands, so no split-off energy is given."]}, "run_times": {"this_property": ["r²SCAN+SOC single point with band energies (12 atoms, 32 k-points, with a search for the band edges over many further k-points): 11 s on 16 vCPUs (AMD EPYC)."]}}